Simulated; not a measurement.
{"formula": "PdPt7Bi2As2", "space_group": "I4/mmm", "property": "plasma frequency and Fermi velocity", "method": {"name": "r²SCAN", "program": "The DFT code and BoltzTraP2 26.3.1", "known_error": "In our tests on 28 metals, its plasma frequencies missed the measured ones by 13% in the median and were mostly too high, most of all in the magnets Fe and FeSn, at 1.7 and 2.6 times the measured."}, "notes": ["BoltzTraP2 interpolated the bands from 3927 irreducible k-points. The sums over the Fermi surface are at 300 K, without spin–orbit coupling. The plasma frequency is Drude's, unscreened. All electrons are taken to have one mean free path λ, which isn't calculated. Correlations that make electrons heavier are left out."], "structure": {"cell": {"a": 3.946, "c": 30.204}, "sites": [["Pd", "2a", 0, 0, 0], ["Pt", "2b", 0, 0, 0.5], ["Pt", "4e", 0, 0, 0.3038], ["Pt", "8g", 0, 0.5, 0.0673], ["Bi", "4e", 0, 0, 0.2111], ["As", "4e", 0, 0, 0.3841]], "relaxed_in": "r²SCAN", "starting_structure": "a calculated one from the Alexandria database"}, "values": {"plasma_frequency_eV": 4.25, "rms_fermi_velocity_1e5_m_per_s": 4.9, "resistivity_times_mean_free_path_1e-16_ohm_m2": 15.4, "lowest_plasma_frequency_eV": 2.67, "highest_plasma_frequency_eV": 4.85, "resistivity_times_mean_free_path_along_best_axis_1e-16_ohm_m2": 12.4, "resistivity_times_mean_free_path_along_worst_axis_1e-16_ohm_m2": 30.2}, "ground_state": {"method": "r²SCAN", "program": "dft", "energy_above_hull_meV_per_atom": 10, "magnetic_order": "none"}, "notes_on_the_results": {"notes": ["The plasma frequency is 4.85 eV in the ab plane and 2.67 along c, with a root mean square of 4.25. On their own k-mesh, these sums have 0.56 states per eV and atom at the Fermi level.", "The resistivity times λ is 12.4 × 10⁻¹⁶ Ω m² in the ab plane and 30.2 along c, with a harmonic mean of 15.4."]}, "run_times": {"this_property": ["r²SCAN single point with band energies (12 atoms, 200 k-points, bands at 40 k-points): 25 s on 4 vCPUs (AMD EPYC).", "r²SCAN single point with band energies, 15 runs (12 atoms, 200 k-points): from 13 s (bands at 119 k-points) to 41 s (bands at 710 k-points) on 16 vCPUs (AMD EPYC), summing to 7.7 min.", "BoltzTraP2, band interpolation and Boltzmann transport, 5 runs (12 atoms, 11 bands): from 3 s (40 irreducible k-points) to 17 s (1,419 irreducible k-points) on 4 vCPUs (AMD EPYC), summing to 40 s.", "BoltzTraP2, band interpolation and Boltzmann transport (12 atoms, 11 bands, 3,927 irreducible k-points): 88 s on 32 vCPUs (AMD EPYC).", "Together these used 2.9 vCPU-hours."]}}